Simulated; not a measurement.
{"series": "Co adatoms on Cu(100), under strain", "what_changes": "the biaxial strain", "about": "These values are gathered from the members' own records, and the series may have further members that aren't given here. A pair of members is compared in the methods that have both. The methods disagree on it if two put it in opposite orders, each by more than any stated margin, and it's otherwise too close to tell if one is within that margin. Signs are counted likewise. A percentage is null where the mean size is within the margin. Agreement between methods doesn't show that they're right.", "quantities": [{"quantity": "barrier for hopping, in the easiest direction, in eV", "methods_and_checks": [{"for": ["3% of biaxial compression", "1.5% of biaxial compression", "1.5% of biaxial tension", "3% of biaxial tension"], "about": "Plane-wave PAW in the DFT code. Sites and paths were searched on a learned potential that was corrected to each member's first method, and were converged in every semilocal one, while any hybrid's values are single points. A barrier for hopping is the highest saddle on the lowest route that was found from the adatom's lowest site to a copy of it, less that site's energy. On flat faces, mostly of metals, r²SCAN+rVV10's barriers have a median error of 26% against 87 measurements, which misses our mark of 20%. No strained, capped, alloyed or partly covered metal was among them."}, {"for": ["no strain"], "about": "Plane-wave PAW in the DFT code. Sites and paths were searched on a learned potential that was corrected to each member's first method, and were converged in every semilocal one, while any hybrid's values are single points. A barrier for hopping is the highest saddle on the lowest route that was found from the adatom's lowest site to a copy of it, less that site's energy. On flat faces, mostly of metals, r²SCAN+rVV10's barriers have a median error of 26% against 87 measurements, which misses our mark of 20%."}], "members": [{"member": "3% of biaxial compression", "r²SCAN+rVV10": 0.559, "PBEsol": 0.683, "RPBE": 0.511}, {"member": "1.5% of biaxial compression", "r²SCAN+rVV10": 0.585, "PBEsol": 0.721, "RPBE": 0.537}, {"member": "no strain", "r²SCAN+rVV10": 0.624, "PBEsol": 0.758, "RPBE": 0.573}, {"member": "1.5% of biaxial tension", "r²SCAN+rVV10": 0.662, "PBEsol": 0.791, "RPBE": 0.606}, {"member": "3% of biaxial tension", "r²SCAN+rVV10": 0.692, "PBEsol": 0.829, "RPBE": 0.633}], "agreement": {"margin": 0.02, "all methods": {"on_each_member's_sign": {"agree": 5, "disagree": 0}, "on_each_pair's_order": {"agree": 10, "disagree": 0}}, "PBEsol against r²SCAN+rVV10": {"on_each_member's_sign": {"agree": 5, "disagree": 0}, "on_each_pair's_order": {"agree": 10, "disagree": 0}, "mean_difference": 0.132, "mean_absolute_difference_as_percent_of_the_mean_size": 21.1, "mean_absolute_difference_in_changes_between_members_as_percent_of_their_mean_size": 9.6}, "RPBE against r²SCAN+rVV10": {"on_each_member's_sign": {"agree": 5, "disagree": 0}, "on_each_pair's_order": {"agree": 10, "disagree": 0}, "mean_difference": -0.0524, "mean_absolute_difference_as_percent_of_the_mean_size": 8.4, "mean_absolute_difference_in_changes_between_members_as_percent_of_their_mean_size": 8.7}}}, {"quantity": "barrier for exchange with a surface atom, in eV", "methods_and_checks": [{"for": ["3% of biaxial compression", "1.5% of biaxial compression", "1.5% of biaxial tension", "3% of biaxial tension"], "about": "Plane-wave PAW in the DFT code. Sites and paths were searched on a learned potential that was corrected to each member's first method, and were converged in every semilocal one, while any hybrid's values are single points. In an exchange the adatom takes a surface atom's place, and that atom becomes the adatom. On flat faces, mostly of metals, r²SCAN+rVV10's barriers have a median error of 26% against 87 measurements, which misses our mark of 20%. No strained, capped, alloyed or partly covered metal was among them."}, {"for": ["no strain"], "about": "Plane-wave PAW in the DFT code. Sites and paths were searched on a learned potential that was corrected to each member's first method, and were converged in every semilocal one, while any hybrid's values are single points. In an exchange the adatom takes a surface atom's place, and that atom becomes the adatom. On flat faces, mostly of metals, r²SCAN+rVV10's barriers have a median error of 26% against 87 measurements, which misses our mark of 20%."}], "members": [{"member": "3% of biaxial compression", "r²SCAN+rVV10": 1.168, "PBEsol": 1.14, "RPBE": 0.923}, {"member": "1.5% of biaxial compression", "r²SCAN+rVV10": 1.077, "PBEsol": 1.005, "RPBE": 0.846}, {"member": "no strain", "r²SCAN+rVV10": 0.934, "PBEsol": 0.824, "RPBE": 0.712}, {"member": "1.5% of biaxial tension", "r²SCAN+rVV10": 0.789, "PBEsol": 0.64, "RPBE": 0.556}, {"member": "3% of biaxial tension", "r²SCAN+rVV10": 0.627, "PBEsol": 0.481, "RPBE": 0.426}], "agreement": {"margin": 0.02, "all methods": {"on_each_member's_sign": {"agree": 5, "disagree": 0}, "on_each_pair's_order": {"agree": 10, "disagree": 0}}, "PBEsol against r²SCAN+rVV10": {"on_each_member's_sign": {"agree": 5, "disagree": 0}, "on_each_pair's_order": {"agree": 10, "disagree": 0}, "mean_difference": -0.101, "mean_absolute_difference_as_percent_of_the_mean_size": 11.0, "mean_absolute_difference_in_changes_between_members_as_percent_of_their_mean_size": 23.1}, "RPBE against r²SCAN+rVV10": {"on_each_member's_sign": {"agree": 5, "disagree": 0}, "on_each_pair's_order": {"agree": 10, "disagree": 0}, "mean_difference": -0.226, "mean_absolute_difference_as_percent_of_the_mean_size": 24.6, "mean_absolute_difference_in_changes_between_members_as_percent_of_their_mean_size": 7.2}}}, {"quantity": "adsorption energy, in eV", "methods_and_checks": ["Plane-wave PAW in the DFT code. Sites and paths were searched on a learned potential that was corrected to each member's first method, and were converged in every semilocal one, while any hybrid's values are single points. An adsorption energy is from the clean slab and the free atom, and is negative where the atom binds. Against 26 measured adsorption energies of metal atoms, nearly all on metals, r²SCAN+rVV10's median error is 26% (0.53 eV; always guessing the measured median gives 15%), and it binds too strongly in 21. That misses our mark of 10%."], "members": [{"member": "3% of biaxial compression", "r²SCAN+rVV10": -3.411, "PBEsol": -3.676, "RPBE": -2.624}, {"member": "1.5% of biaxial compression", "r²SCAN+rVV10": -3.41, "PBEsol": -3.692, "RPBE": -2.598}, {"member": "no strain", "r²SCAN+rVV10": -3.412, "PBEsol": -3.704, "RPBE": -2.613}, {"member": "1.5% of biaxial tension", "r²SCAN+rVV10": -3.456, "PBEsol": -3.748, "RPBE": -2.658}, {"member": "3% of biaxial tension", "r²SCAN+rVV10": -3.478, "PBEsol": -3.783, "RPBE": -2.689}], "agreement": {"margin": 0.02, "all methods": {"on_each_member's_sign": {"agree": 5, "disagree": 0}, "on_each_pair's_order": {"agree": 7, "disagree": 0, "too_close_to_tell": 3}}, "PBEsol against r²SCAN+rVV10": {"on_each_member's_sign": {"agree": 5, "disagree": 0}, "on_each_pair's_order": {"agree": 7, "disagree": 0, "too_close_to_tell": 3}, "mean_difference": -0.287, "mean_absolute_difference_as_percent_of_the_mean_size": 8.4, "mean_absolute_difference_in_changes_between_members_as_percent_of_their_mean_size": 49.7}, "RPBE against r²SCAN+rVV10": {"on_each_member's_sign": {"agree": 5, "disagree": 0}, "on_each_pair's_order": {"agree": 7, "disagree": 0, "too_close_to_tell": 3}, "mean_difference": 0.797, "mean_absolute_difference_as_percent_of_the_mean_size": 23.2, "mean_absolute_difference_in_changes_between_members_as_percent_of_their_mean_size": 33.1}}}]}